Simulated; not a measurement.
{"formula": "Sc6As2SeS3", "space_group": "C2/m", "property": "plasma frequency and Fermi velocity", "method": {"name": "r²SCAN", "program": "The DFT code and BoltzTraP2 26.3.1", "known_error": "In our tests on 28 metals, its plasma frequencies missed the measured ones by 13% in the median and were mostly too high, most of all in the magnets Fe and FeSn, at 1.7 and 2.6 times the measured."}, "notes": ["BoltzTraP2 interpolated the bands from 13885 irreducible k-points. The sums over the Fermi surface are at 300 K, without spin–orbit coupling. The plasma frequency is Drude's, unscreened. All electrons are taken to have one mean free path λ, which isn't calculated. Correlations that make electrons heavier are left out."], "structure": {"cell": {"a": 16.469, "b": 3.775, "c": 7.563, "beta": 103.26}, "sites": [["Sc", "4i", 0.166, 0, 0.5846], ["Sc", "4i", 0.172, 0, 0.085], ["Sc", "4i", 0.4996, 0, 0.2672], ["As", "4i", 0.3338, 0, 0.6681], ["Se", "2a", 0, 0, 0], ["S", "2c", 0, 0, 0.5], ["S", "4i", 0.335, 0, 0.1661]], "relaxed_in": "r²SCAN", "starting_structure": "a calculated one from the Alexandria database"}, "values": {"plasma_frequency_eV": 3.83, "rms_fermi_velocity_1e5_m_per_s": 5.03, "resistivity_times_mean_free_path_1e-16_ohm_m2": 17.9, "lowest_plasma_frequency_eV": 3.51, "highest_plasma_frequency_eV": 4.21, "resistivity_times_mean_free_path_along_best_axis_1e-16_ohm_m2": 15.4, "resistivity_times_mean_free_path_along_worst_axis_1e-16_ohm_m2": 20.5}, "ground_state": {"method": "r²SCAN", "program": "dft", "energy_above_hull_meV_per_atom": 18, "magnetic_order": "none"}, "notes_on_the_results": {"notes": ["The plasma frequency is 4.21 eV along b, 3.73 at 21° from [10−1] and 3.51 at 21° from [101], with a root mean square of 3.83. On their own k-mesh, these sums have 0.42 states per eV and atom at the Fermi level.", "The resistivity times λ is 15.4 × 10⁻¹⁶ Ω m² along b, 18.5 at 17° from [10−1] and 20.5 at 25° from [101], with a harmonic mean of 17.9."]}, "run_times": {"this_property": ["r²SCAN single point with band energies, 22 runs (12 atoms, 240 k-points): from 11 s (bands at 86 k-points) to 61 s (bands at 1,605 k-points) on 16 vCPUs (AMD EPYC), summing to 14 min.", "BoltzTraP2, band interpolation and Boltzmann transport, 4 runs (12 atoms, 7 bands): from 4 s (86 irreducible k-points) to 26 s (2,018 irreducible k-points) on 4 vCPUs (AMD EPYC), summing to 43 s.", "BoltzTraP2, band interpolation and Boltzmann transport, 2 runs (12 atoms, 7 bands): 2.0 min (6,421 irreducible k-points) and 11 min (13,885 irreducible k-points) on 32 vCPUs.", "Together these used 11 vCPU-hours."]}}